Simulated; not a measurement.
{"material": "amorphous B₂Sr₂O₅ on InAs", "family": "amorphous insulators on silicon, germanium and other cubic channels", "design": {"channel": "InAs", "host": "B", "guest": "Sr", "share": 0.5, "nitrogen": 0}, "what": "one cell of amorphous B₂Sr₂O₅", "formula": "Sr26B26O65", "method": "Quenched from the melt with the learned potential PET-MAD, which also gave the vibrations, and relaxed with its cell in r²SCAN (our DFT code). The gap with vibrations is from one snapshot, so its difference from the gap at rest is noisy. A gap is at Γ. It passes over one filled level for every 20 anions, and up to as many empty ones that are spread over fewer than ten atoms. The optical permittivity is from r²SCAN in VASP.", "check_against_measurements": {"summary": "This method failed its check, against internal photoemission from one group on 12 channels and photoemission from seven groups on silicon. Between channels, a change in the insulator's conduction edge over the channel's valence edge was 0.68 eV off (root mean square), where 0.5 was allowed and predicting no change gives 0.70. A change of insulator was 0.69 eV off for electrons, against 0.64, and 0.87 for holes, against 0.92. Without silica, both were about twice as far off as predicting no change. Against internal photoemission, the conduction edges of insulators other than silica lay 0.5 eV too low on silicon, on average, and 0.5 eV too high on germanium. Barriers for holes were 0.7 eV too high on average, and Al₂O₃'s and HfO₂'s on silicon 0.9 to 2.3 eV too high. Nine of the alloy channels weren't compared, SiGe among them. The channel's gap, which the barrier for electrons subtracts, is unchecked, as are the density, the permittivity and the bonds.", "properties": {}}, "caveats": ["By our own rule, a cell is partly crystallised if its cations' strongest Bragg peak is over half a perfect crystal's. Glassy ones have 0.15 to 0.4 of it, and some lie between.", "The hybrid's gaps of these glasses can miss those of real films by about 2 eV either way. Silica's is 9.9 eV against a measured 8.9 (Afanas'ev and Stesmans, 2000)."], "quench_ps": 13.8, "partly_crystallised": false, "density_g_cm3": 3.256, "optical_permittivity_zz": 2.499, "gap_ev": {"r2scan": 3.97, "hse06": 4.994, "dielectric_dependent_pbe0": 7.141, "dielectric_dependent_pbe0_with_vibrations": 6.874}, "cations": {"B": {"anions_around": 2.923, "median_bond_angstrom": 1.377}, "Sr": {"anions_around": 6.846, "median_bond_angstrom": 2.576}}, "largest_force_left_ev_angstrom": 0.057, "structure_from_learned_potential": {"lattice_angstrom": [[12.492, 0.0, 0.0], [0.0, 12.492, 0.0], [0.0, 0.0, 12.492]], "sites_fractional": [["O", 0.7122, 0.5463, 0.8691], ["O", 0.4741, 0.445, 0.6735], ["Sr", 0.1033, 0.4889, 0.2854], ["O", 0.4202, 0.7682, 0.9848], ["B", 0.1031, 0.0351, 0.1443], ["B", 0.7116, 0.9165, 0.248], ["B", 0.679, 0.3786, 0.1726], ["B", 0.2498, 0.1071, 0.5393], ["O", 0.1948, 0.3155, 0.3844], ["Sr", 0.363, 0.3472, 0.5154], ["O", 0.4359, 0.6295, 0.8547], ["B", 0.5442, 0.6094, 0.1172], ["Sr", 0.1099, 0.0074, 0.3831], ["O", 0.2008, 0.4478, 0.5895], ["B", 0.6578, 0.3825, 0.4928], ["Sr", 0.368, 0.1051, 0.2609], ["B", 0.7567, 0.4675, 0.8049], ["O", 0.1294, 0.7137, 0.0133], ["O", 0.0902, 0.812, 0.6346], ["B", 0.7385, 0.3685, 0.3174], ["O", 0.4724, 0.7518, 0.6185], ["B", 0.0134, 0.3924, 0.039], ["O", 0.9376, 0.1635, 0.4234], ["B", 0.3899, 0.223, 0.9889], ["O", 0.9151, 0.1716, 0.748], ["O", 0.0853, 0.3667, 0.9605], ["B", 0.915, 0.1245, 0.8509], ["Sr", 0.8871, 0.2437, 0.1366], ["O", 0.8369, 0.8865, 0.7214], ["O", 0.9307, 0.6147, 0.2318], ["O", 0.876, 0.3139, 0.5245], ["O", 0.8114, 0.6585, 0.3887], ["O", 0.042, 0.4753, 0.4825], ["B", 0.872, 0.6384, 0.3096], ["O", 0.8436, 0.4946, 0.74], ["O", 0.306, 0.1731, 0.9381], ["O", 0.3946, 0.2204, 0.099], ["O", 0.1902, 0.0669, 0.2055], ["O", 0.7604, 0.9425, 0.3361], ["B", 0.6974, 0.0469, 0.1063], ["Sr", 0.1831, 0.2468, 0.0802], ["Sr", 0.9238, 0.9587, 0.0263], ["Sr", 0.4426, 0.9239, 0.5149], ["Sr", 0.5154, 0.7984, 0.7925], ["O", 0.6611, 0.727, 0.651], ["O", 0.4845, 0.9879, 0.7129], ["O", 0.597, 0.7901, 0.4816], ["O", 0.2038, 0.5708, 0.4433], ["Sr", 0.6696, 0.1348, 0.3545], ["O", 0.7717, 0.4264, 0.2186], ["Sr", 0.6561, 0.2181, 0.9487], ["B", 0.2558, 0.7924, 0.3796], ["Sr", 0.7757, 0.8691, 0.5217], ["O", 0.722, 0.3628, 0.8111], ["O", 0.0219, 0.1077, 0.1259], ["O", 0.6453, 0.454, 0.5798], ["O", 0.1411, 0.0954, 0.5599], ["O", 0.944, 0.9829, 0.4893], ["Sr", 0.7926, 0.557, 0.0578], ["B", 0.8731, 0.2578, 0.4339], ["O", 0.7479, 0.9446, 0.1424], ["Sr", 0.809, 0.6961, 0.7812], ["O", 0.7846, 0.0882, 0.5098], ["B", 0.74, 0.9089, 0.7657], ["O", 0.5294, 0.5661, 0.2152], ["O", 0.6387, 0.3234, 0.2621], ["O", 0.0356, 0.3734, 0.1456], ["O", 0.2939, 0.0462, 0.4572], ["Sr", 0.3323, 0.618, 0.5847], ["O", 0.6263, 0.2815, 0.4944], ["O", 0.4296, 0.913, 0.199], ["O", 0.4857, 0.5217, 0.5004], ["B", 0.8862, 0.0731, 0.4755], ["B", 0.0123, 0.7511, 0.6188], ["O", 0.9335, 0.72, 0.9625], ["O", 0.7272, 0.1361, 0.1583], ["B", 0.5325, 0.4772, 0.5894], ["O", 0.1901, 0.8208, 0.3086], ["O", 0.4621, 0.5856, 0.0387], ["O", 0.7128, 0.4337, 0.4079], ["O", 0.5188, 0.0041, 0.3429], ["Sr", 0.9393, 0.3469, 0.8362], ["B", 0.5811, 0.0364, 0.7318], ["B", 0.5783, 0.7516, 0.5837], ["Sr", 0.8613, 0.5142, 0.5448], ["B", 0.274, 0.3294, 0.3093], ["B", 0.0327, 0.7148, 0.9875], ["B", 0.1483, 0.5011, 0.5066], ["O", 0.9073, 0.4141, 0.0116], ["O", 0.6444, 0.3867, 0.0736], ["O", 0.6978, 0.8575, 0.8532], ["Sr", 0.5317, 0.4606, 0.8649], ["B", 0.5148, 0.9279, 0.2638], ["O", 0.975, 0.0346, 0.8657], ["O", 0.9288, 0.6949, 0.6062], ["Sr", 0.7397, 0.2177, 0.6572], ["O", 0.2566, 0.3856, 0.2163], ["O", 0.6291, 0.0393, 0.0247], ["O", 0.6312, 0.6662, 0.0866], ["Sr", 0.2617, 0.8361, 0.1112], ["O", 0.859, 0.1735, 0.9335], ["B", 0.4349, 0.663, 0.9573], ["Sr", 0.0077, 0.9963, 0.6818], ["O", 0.6763, 0.9815, 0.705], ["O", 0.8159, 0.2827, 0.3414], ["Sr", 0.5888, 0.8505, 0.045], ["Sr", 0.085, 0.2867, 0.5387], ["O", 0.5909, 0.1388, 0.7673], ["O", 0.0965, 0.9334, 0.1052], ["Sr", 0.448, 0.3924, 0.1718], ["Sr", 0.3935, 0.1634, 0.772], ["Sr", 0.6059, 0.6227, 0.3775], ["O", 0.3082, 0.1807, 0.5974], ["O", 0.3769, 0.2912, 0.3302], ["O", 0.4642, 0.2813, 0.928], ["O", 0.3256, 0.7752, 0.45], ["O", 0.6092, 0.8668, 0.2424]]}, "structure_after_r2scan": {"lattice_angstrom": [[12.327, 0.139, 0.19], [0.139, 11.945, 0.178], [0.19, 0.178, 12.472]], "sites_fractional": [["O", 0.7176, 0.5557, 0.87], ["O", 0.4693, 0.4351, 0.6819], ["Sr", 0.1118, 0.5267, 0.2579], ["O", 0.4065, 0.7727, 0.9892], ["B", 0.1105, 0.0087, 0.1636], ["B", 0.7203, 0.9041, 0.2467], ["B", 0.6794, 0.3871, 0.1679], ["B", 0.2498, 0.1175, 0.5396], ["O", 0.1969, 0.3574, 0.3689], ["Sr", 0.3637, 0.3701, 0.484], ["O", 0.4071, 0.6389, 0.8497], ["B", 0.5235, 0.6046, 0.1193], ["Sr", 0.1486, 0.9352, 0.4213], ["O", 0.1931, 0.4583, 0.5914], ["B", 0.6491, 0.3801, 0.4888], ["Sr", 0.3649, 0.0941, 0.2676], ["B", 0.7638, 0.4742, 0.8049], ["O", 0.1229, 0.6615, 0.0803], ["O", 0.1065, 0.8124, 0.6125], ["B", 0.732, 0.3775, 0.3134], ["O", 0.498, 0.7426, 0.6452], ["B", 0.0155, 0.4014, 0.0347], ["O", 0.9465, 0.1721, 0.4155], ["B", 0.3907, 0.2182, 0.9818], ["O", 0.9084, 0.1693, 0.7533], ["O", 0.092, 0.3755, 0.9567], ["B", 0.9183, 0.1163, 0.8554], ["Sr", 0.898, 0.2393, 0.1427], ["O", 0.8159, 0.9032, 0.716], ["O", 0.9211, 0.6372, 0.2183], ["O", 0.8786, 0.3286, 0.5141], ["O", 0.8052, 0.674, 0.3835], ["O", 0.0515, 0.5238, 0.4721], ["B", 0.865, 0.6576, 0.3009], ["O", 0.8531, 0.5015, 0.739], ["O", 0.3096, 0.1852, 0.9189], ["O", 0.3872, 0.1924, 0.0906], ["O", 0.1916, 0.019, 0.2367], ["O", 0.7711, 0.94, 0.3279], ["B", 0.702, 0.0411, 0.1043], ["Sr", 0.1838, 0.2435, 0.0729], ["Sr", 0.9349, 0.9531, 0.0353], ["Sr", 0.4411, 0.9134, 0.5196], ["Sr", 0.4768, 0.8374, 0.8032], ["O", 0.6922, 0.6946, 0.6261], ["O", 0.4517, 0.0225, 0.7035], ["O", 0.5962, 0.7845, 0.4846], ["O", 0.2382, 0.5929, 0.4619], ["Sr", 0.6721, 0.1314, 0.3528], ["O", 0.7642, 0.4442, 0.2162], ["Sr", 0.6654, 0.2194, 0.944], ["B", 0.2461, 0.7047, 0.417], ["Sr", 0.7808, 0.8638, 0.5121], ["O", 0.7259, 0.367, 0.8096], ["O", 0.0432, 0.0984, 0.1335], ["O", 0.646, 0.4363, 0.5875], ["O", 0.1432, 0.0911, 0.5659], ["O", 0.9563, 0.9776, 0.4788], ["Sr", 0.7949, 0.5703, 0.0547], ["B", 0.8763, 0.2668, 0.4267], ["O", 0.7494, 0.9296, 0.137], ["Sr", 0.8129, 0.706, 0.7783], ["O", 0.7951, 0.0903, 0.5054], ["B", 0.7128, 0.9123, 0.7559], ["O", 0.4865, 0.5647, 0.2149], ["O", 0.6375, 0.3261, 0.2568], ["O", 0.0346, 0.3849, 0.1423], ["O", 0.3057, 0.0536, 0.4646], ["Sr", 0.3451, 0.6176, 0.635], ["O", 0.6123, 0.2774, 0.485], ["O", 0.4382, 0.8916, 0.2126], ["O", 0.4917, 0.5292, 0.513], ["B", 0.8988, 0.0742, 0.4659], ["B", 0.0223, 0.7573, 0.6031], ["O", 0.9495, 0.723, 0.9894], ["O", 0.7344, 0.1304, 0.156], ["B", 0.5341, 0.471, 0.5983], ["O", 0.1953, 0.7314, 0.3248], ["O", 0.4583, 0.5805, 0.0267], ["O", 0.6994, 0.442, 0.4044], ["O", 0.5257, 0.9955, 0.3456], ["Sr", 0.9531, 0.348, 0.8321], ["B", 0.5569, 0.0506, 0.7186], ["B", 0.5962, 0.7358, 0.5871], ["Sr", 0.8467, 0.5344, 0.543], ["B", 0.273, 0.3461, 0.287], ["B", 0.0368, 0.6933, 0.0361], ["B", 0.1532, 0.5252, 0.5099], ["O", 0.9083, 0.4192, 0.0051], ["O", 0.6504, 0.3927, 0.0675], ["O", 0.6723, 0.8555, 0.8454], ["Sr", 0.5377, 0.4729, 0.8656], ["B", 0.5232, 0.912, 0.2739], ["O", 0.9801, 0.0204, 0.8637], ["O", 0.9306, 0.7134, 0.6], ["Sr", 0.7416, 0.2277, 0.6523], ["O", 0.258, 0.3948, 0.1881], ["O", 0.6313, 0.0385, 0.0258], ["O", 0.6187, 0.6571, 0.1012], ["Sr", 0.2641, 0.8061, 0.1511], ["O", 0.8707, 0.1663, 0.9444], ["B", 0.4179, 0.6655, 0.9538], ["Sr", 0.0004, 0.0004, 0.6762], ["O", 0.6365, 0.9691, 0.6884], ["O", 0.8139, 0.29, 0.3368], ["Sr", 0.5781, 0.8486, 0.0519], ["Sr", 0.0916, 0.2951, 0.522], ["O", 0.588, 0.1487, 0.7588], ["O", 0.0987, 0.9069, 0.1172], ["Sr", 0.4498, 0.3765, 0.1419], ["Sr", 0.3935, 0.223, 0.7498], ["Sr", 0.5943, 0.6364, 0.3563], ["O", 0.2909, 0.2127, 0.5819], ["O", 0.3719, 0.2927, 0.3093], ["O", 0.4697, 0.2924, 0.9396], ["O", 0.3038, 0.7763, 0.4751], ["O", 0.6203, 0.8461, 0.2527]]}, "run_times": ["r²SCAN and HSE06 on the channel's crystal in our DFT code (8 atoms): 52 s on 16 vCPUs (AMD EPYC).", "melt, quench and vibrations of the glass with PET-MAD, 6 runs (117 atoms): 2,378 to 2,568 s each on 4 vCPUs (AMD EPYC).", "r²SCAN relaxation of the glass in our DFT code, 6 runs (117 atoms): 240 to 799 s each on 16 vCPUs (AMD EPYC, Intel Xeon).", "levels of the glass in our DFT code, once with HSE06 and twice with dielectric-dependent PBE0, 6 runs (117 atoms): 255 to 711 s each on 16 vCPUs (AMD EPYC, Intel Xeon).", "melt and quench of the insulator on the channel with PET-MAD, 10 runs (271 atoms): 729 to 1,954 s each on 16 vCPUs (AMD EPYC, Intel Xeon).", "r²SCAN relaxation of the stack in our DFT code, 10 runs (271 atoms): 313 to 844 s each on 16 vCPUs (AMD EPYC, Intel Xeon)."]}